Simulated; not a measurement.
{"formula": "SnTeS4", "space_group": "P2/m", "property": "effective masses", "method": {"name": "r²SCAN+rVV10 without spin–orbit coupling or phonons, as the bare bands' conductivity masses, averaged over each edge's carriers at 300 K", "program": "The DFT code and BoltzTraP2 26.3.1", "known_error": "In our tests against HSE06 with spin–orbit coupling, r²SCAN's mean masses were 8% off for the electrons of 12 semiconductors and 13% off for the holes of nine, which were mostly too light."}, "notes": ["The layers lie in the ab plane.", "A carrier's mass is the harmonic mean over directions.", "The distance to the next band is the least at one k-point, among the states within 0.1 eV of the edge.", "Coordinates of k are in the reciprocal axes of the conventional cell.", "The remaining notes are on the crystal's structure and ground state.", "Without spin–orbit coupling, a narrow gap in r²SCAN+rVV10 of a compound of Sb, Te, Hg or Tl can be too wide as well as too narrow."], "caution": "Some of these results are doubtful; see the notes after them.", "structure": {"cell": {"a": 6.479, "b": 3.724, "c": 5.955, "beta": 89.96}, "sites": [["Sn", "1a", 0, 0, 0], ["Te", "1e", 0.5, 0.5, 0], ["S", "2m", 0.3214, 0, 0.2563], ["S", "2n", 0.1561, 0.5, 0.7513]], "relaxed_in": "r²SCAN+rVV10", "starting_structure": "a calculated one from the Open Quantum Materials Database"}, "values": {"electron_mass_mₑ": 0.46, "electron_masses_by_direction_mₑ": {"at 5° from the normal to the bc plane": 0.32, "along b": 0.53, "at 5° from c": 0.68}, "electron_mass_within_layers_mₑ": 0.4, "electron_density_of_states_mass_mₑ": 0.73, "effective_density_of_conduction_states_at_300_K_per_cm3": 1.6e+19, "conduction_bottom_at": "near k = (0.48, 0.5, −0.29)", "distance_to_the_next_conduction_band_eV": 0.98, "hole_mass_mₑ": 0.68, "hole_masses_by_direction_mₑ": {"at 12° from a": 0.45, "along b": 0.61, "at 12° from the normal to the ab plane": 2.0}, "hole_mass_within_layers_mₑ": 0.52, "hole_density_of_states_mass_mₑ": 3.6, "effective_density_of_valence_states_at_300_K_per_cm3": 1.7e+20, "valence_top_at": "near k = (0, 0.33, 0.5)", "distance_to_the_next_valence_band_eV": 0.89}, "ground_state": {"method": "r²SCAN+rVV10", "program": "dft", "energy_above_hull_meV_per_atom": 57, "magnetic_order": "none"}, "notes_on_the_results": {"notes": ["HSE06 puts the valence top near k = (0.39, 0.15, 0.32), so the holes' masses may differ from these."]}, "run_times": {"this_property": ["r²SCAN+rVV10 single point with band energies, 2 runs (6 atoms, 60 k-points): 5 s (bands at 2 k-points) and 9 s (bands at 105 k-points) on 4 vCPUs (AMD EPYC).", "r²SCAN+rVV10 single point with band energies, 4 runs (6 atoms, 60 k-points): from 6 s (bands at 254 k-points) to 9 s (bands at 288 k-points) on 16 vCPUs (AMD EPYC), summing to 29 s.", "BoltzTraP2, band interpolation and Boltzmann transport (6 atoms, 3 bands, 607 irreducible k-points): 6 s on 4 vCPUs (Intel Xeon).", "Together these used 9.1 vCPU-minutes."]}}